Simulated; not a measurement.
{"material": "amorphous SiO₂/largely crystalline HfO₂ with an oxide layer of 75% Dy and 25% Lu", "family": "dipole layers between amorphous silica and largely crystalline hafnia", "design": {"dopant": "Dy", "codopant": "Lu", "share": 25}, "added_cations_1e14_per_cm2": {"Dy": 5.44, "Lu": 1.81}, "method": "Learned potentials made this structure. NEP89 quenched the two films, and PET-MAD relaxed them, and then, with every mass set to 25 u, melted the middle of the stack at 5000 K, held it at 3200 K for 4.5 ps, cooled it to 1400 K in 9 ps and then to 100 K, and relaxed it. r²SCAN in our DFT code at 500 eV (PAW, Γ point, dipole correction) then relaxed it for up to 12 steps, towards 0.12 eV/Å. Atoms tagged 0 stayed where the potentials put them, and those tagged 2 moved as one body. The undoped stacks' and crystalline oxides' values were calculated beforehand in our DFT code, with the same PAW files. A threshold shift is the vacuum step of a blank, which is the same stack with a layer of HfO₂, less this stack's. The learned potential is poor for open 4f shells, so it melted Y in place of Dy, and only the DFT relaxation tells the two apart. There Dy is trivalent, with its 4f electrons held in the core, so their levels are left out of the gap.", "check_against_measurements": "This method missed its check: for six elements, differences between mean shifts were 0.32 V off, where 0.25 was allowed and predicting no change gives 0.44. That supports a large change's direction, and not its size. The other quantities are unchecked. Measured with Dy alone, in other stacks: about −0.25 V from a 1 nm cap, of which an unknown share reached the interface (Van Elshocht et al., Journal of Vacuum Science and Technology B 27, 209, 2009). No measured shift was compared for Lu.", "limits": "There is no silicon channel, gate metal or fixed charge, and the layer was put at the interface by hand. The potentials have no explicit long-range electrostatics. PET-MAD's energies favour large dipoles more than r²SCAN's do, so it probably exaggerates differences between layers. The slab's free faces can set its gap. The melt's height is fixed by an assumed volume for each oxide, which the added thickness mostly repeats.", "note": "This is one small glass. Its step scatters from glass to glass by 0.6 to 1.2 V, depending on the layer, so only the mean of many is a prediction. A state's shares are as our DFT code divides it among the atoms, and another division would give other shares.", "caution": "Some of these results are doubtful; see the notes after them.", "zero_of_the_shifts": "The blank only adds HfO₂ to HfO₂, which should shift nothing, yet its vacuum step lies 0.26 ± 0.05 V from that of the stack with no layer, for an unknown cause. So the zero of these shifts is unsure by about that much, and those from the blank were mostly more negative than the measured ones.", "threshold_shift_of_all_cells_V": {"mean": -0.38, "standard_error": 0.07, "cells": 128, "mean_from_the_stack_with_no_layer": -0.116}, "r2SCAN": {"vacuum_step_hafnia_less_silica_eV": -1.3, "slab_gap_eV": 4.377, "highest_filled_state_shares": {"Si": 0.0, "O": 0.95, "Hf": 0.05, "Dy": 0.0, "Lu": 0.0}, "lowest_empty_state_shares": {"Si": 0.04, "O": 0.56, "Hf": 0.18, "Dy": 0.19, "Lu": 0.03}, "threshold_shift_V": -0.566, "largest_force_left_eV_per_angstrom": 0.424, "dopants": {"Dy": {"effective_coordination_number": 5.27, "oxygen_bond_angstrom": 2.266, "share_of_its_oxygens_on_Si": 0.7, "share_of_its_oxygens_on_Hf": 0.35}, "Lu": {"effective_coordination_number": 4.95, "oxygen_bond_angstrom": 2.184, "share_of_its_oxygens_on_Si": 1.0, "share_of_its_oxygens_on_Hf": 0.0}}, "Si_O_Si_bridges": 38, "oxygens_on_one_Si": 20, "O_O_bonds": 0}, "structure_from_the_learned_potentials": {"cell_angstrom": [10.5, 10.5, 29.0], "elements": "Si O O O O Si O Si O O O O O O O O Si O O O O Si Si O Si Si Si Si O O O O O O O O O Si O O O Si Si O O O Si O Si Si Si Si O O Si O O O O O O O Si Si O O Si Si O Si O O O O O O O Hf O O O O O O Hf Hf Hf Hf Hf Hf Hf O O Hf Hf Hf Hf Hf Hf Hf Hf Hf Hf O O O O O Hf O O O Hf O O Hf O O O O O O O O O O O O O Hf O O Hf O O O O O Hf O O O O O O O O O O O Dy Dy Dy Dy O O O Dy O Dy O Lu Lu O", "tags": "00000110011001011111111110001000100000011011111001110100100101001111111022111212111212111222212111111221221221112122111222122212221122221112211211111111111111111111", "positions_angstrom": [[9.438, 1.567, 7.249], [3.667, 6.087, 7.409], [10.252, 8.343, 5.629], [7.912, 2.169, 7.402], [0.241, 3.894, 8.531], [2.956, 10.034, 14.866], [3.169, 6.028, 14.853], [0.986, 3.529, 7.157], [6.335, 0.138, 7.164], [7.044, 5.351, 10.861], [5.499, 0.522, 11.63], [3.45, 8.221, 8.932], [4.907, 9.695, 5.272], [1.639, 2.304, 10.493], [9.073, 8.654, 8.128], [2.355, 0.72, 15.846], [1.628, 5.77, 11.102], [6.682, 2.729, 11.554], [1.606, 6.004, 9.469], [2.732, 4.572, 11.506], [9.893, 0.709, 13.751], [6.423, 6.797, 10.47], [6.867, 4.283, 12.035], [4.411, 0.062, 14.295], [0.121, 5.273, 9.37], [6.342, 1.71, 7.519], [2.511, 9.424, 8.342], [1.383, 8.343, 5.832], [3.075, 5.67, 17.994], [2.467, 2.821, 7.28], [5.47, 8.047, 7.212], [5.261, 2.635, 6.703], [5.542, 4.529, 12.942], [9.355, 0.16, 6.469], [1.267, 4.969, 6.483], [10.402, 2.577, 6.393], [9.43, 6.233, 8.869], [3.481, 10.419, 5.684], [10.253, 1.352, 8.643], [1.846, 10.375, 9.441], [5.367, 6.422, 9.312], [2.72, 5.62, 6.162], [8.78, 7.404, 14.921], [0.114, 5.081, 11.042], [6.051, 1.723, 9.128], [5.6, 7.458, 11.695], [2.835, 2.915, 11.399], [7.583, 8.795, 5.884], [6.082, 9.27, 6.348], [5.626, 1.809, 10.659], [8.664, 0.22, 14.682], [9.13, 7.76, 9.481], [2.229, 6.995, 5.398], [0.004, 0.459, 11.188], [9.071, 9.065, 6.54], [2.196, 9.582, 5.114], [1.866, 9.965, 13.664], [1.453, 8.596, 7.438], [3.56, 4.339, 5.496], [7.569, 7.8, 10.0], [3.37, 10.364, 7.324], [10.04, 8.2, 10.719], [4.518, 7.212, 8.221], [3.714, 2.834, 6.183], [7.159, 0.434, 14.066], [0.291, 3.988, 13.972], [4.002, 7.351, 15.382], [9.392, 4.778, 13.852], [2.144, 6.951, 12.033], [0.755, 1.014, 9.91], [4.234, 2.637, 10.662], [3.457, 1.497, 5.253], [0.244, 9.798, 21.86], [3.749, 2.024, 22.068], [9.048, 0.644, 19.698], [5.372, 5.796, 19.667], [4.084, 0.614, 17.99], [7.247, 0.552, 23.449], [5.5, 3.348, 20.208], [7.243, 9.798, 21.862], [0.362, 0.985, 18.003], [8.958, 8.995, 14.397], [10.045, 3.576, 17.964], [5.495, 6.959, 23.88], [7.278, 4.653, 19.69], [3.747, 0.55, 23.447], [8.937, 1.801, 17.981], [7.301, 9.972, 19.74], [1.964, 7.272, 18.787], [1.996, 8.389, 22.344], [8.996, 3.142, 22.364], [8.994, 4.516, 23.833], [1.997, 1.702, 23.884], [9.067, 7.371, 18.484], [5.496, 8.389, 22.344], [0.339, 10.108, 19.686], [2.289, 1.606, 17.749], [5.544, 1.979, 18.656], [5.62, 7.36, 18.474], [3.547, 4.614, 19.75], [3.829, 9.91, 19.727], [7.245, 5.809, 23.459], [3.745, 5.809, 23.458], [5.04, 6.728, 16.494], [8.995, 6.958, 23.879], [5.494, 9.763, 23.811], [3.089, 8.645, 15.761], [1.994, 4.516, 23.833], [5.497, 3.141, 22.365], [1.982, 5.95, 20.248], [8.777, 4.457, 15.368], [2.028, 8.7, 20.269], [0.245, 5.808, 23.457], [3.797, 3.139, 18.182], [3.744, 4.549, 21.879], [0.246, 0.552, 23.447], [5.511, 0.618, 20.129], [5.59, 8.592, 20.174], [0.359, 6.026, 18.219], [0.245, 4.55, 21.878], [5.495, 4.517, 23.833], [7.246, 4.551, 21.878], [0.331, 8.576, 18.364], [0.246, 2.027, 22.069], [8.998, 9.761, 23.812], [1.994, 6.958, 23.878], [5.372, 3.419, 15.512], [3.746, 7.272, 22.062], [0.245, 7.272, 22.061], [8.996, 8.388, 22.344], [8.962, 5.911, 19.904], [8.93, 3.388, 20.241], [1.998, 3.141, 22.364], [8.997, 1.701, 23.886], [7.245, 7.272, 22.061], [7.248, 2.027, 22.07], [2.165, 0.616, 19.624], [7.136, 3.352, 18.075], [0.127, 4.577, 19.769], [5.499, 1.701, 23.886], [1.997, 9.764, 23.812], [1.873, 3.402, 20.091], [7.31, 6.024, 18.011], [3.741, 9.797, 21.859], [7.309, 8.538, 18.239], [7.098, 0.795, 18.157], [9.675, 6.423, 13.879], [2.973, 2.403, 12.959], [1.789, 3.206, 16.247], [8.998, 8.652, 20.182], [3.599, 4.395, 16.318], [5.891, 9.349, 13.026], [5.313, 2.079, 13.777], [0.19, 4.835, 16.385], [3.763, 8.291, 18.423], [8.85, 0.929, 16.122], [8.258, 4.264, 12.853], [6.861, 5.097, 16.068], [9.419, 7.131, 16.383], [1.161, 1.92, 14.248], [7.269, 6.909, 14.826], [0.151, 9.375, 12.437], [4.066, 6.202, 12.724], [4.722, 7.803, 14.016]]}, "structure_after_r2SCAN": {"cell_angstrom": [10.5, 10.5, 29.0], "elements": "Si O O O O Si O Si O O O O O O O O Si O O O O Si Si O Si Si Si Si O O O O O O O O O Si O O O Si Si O O O Si O Si Si Si Si O O Si O O O O O O O Si Si O O Si Si O Si O O O O O O O Hf O O O O O O Hf Hf Hf Hf Hf Hf Hf O O Hf Hf Hf Hf Hf Hf Hf Hf Hf Hf O O O O O Hf O O O Hf O O Hf O O O O O O O O O O O O O Hf O O Hf O O O O O Hf O O O O O O O O O O O Dy Dy Dy Dy O O O Dy O Dy O Lu Lu O", "tags": "00000110011001011111111110001000100000011011111001110100100101001111111022111212111212111222212111111221221221112122111222122212221122221112211211111111111111111111", "positions_angstrom": [[9.438, 1.567, 7.249], [3.667, 6.087, 7.409], [10.252, 8.343, 5.629], [7.912, 2.169, 7.402], [0.241, 3.894, 8.531], [2.767, 9.88, 14.796], [2.993, 5.74, 14.672], [0.986, 3.529, 7.157], [6.335, 0.138, 7.164], [6.873, 5.058, 10.662], [5.452, 0.216, 11.532], [3.45, 8.221, 8.932], [4.907, 9.695, 5.272], [1.517, 2.261, 10.538], [9.073, 8.654, 8.128], [2.118, 0.528, 15.766], [1.687, 5.681, 11.005], [6.448, 2.515, 11.654], [1.62, 5.969, 9.39], [2.784, 4.446, 11.377], [9.703, 0.624, 13.665], [6.414, 6.589, 10.403], [6.896, 4.076, 11.924], [4.273, -0.165, 14.296], [0.12, 5.272, 9.347], [6.342, 1.71, 7.519], [2.511, 9.424, 8.342], [1.383, 8.343, 5.832], [2.999, 5.26, 17.786], [2.467, 2.821, 7.28], [5.47, 8.047, 7.212], [5.261, 2.635, 6.703], [5.84, 4.557, 13.073], [9.355, 0.16, 6.469], [1.267, 4.969, 6.483], [10.402, 2.577, 6.393], [9.43, 6.233, 8.869], [3.481, 10.419, 5.684], [10.253, 1.352, 8.643], [1.84, 10.37, 9.442], [5.345, 6.348, 9.243], [2.72, 5.62, 6.162], [8.594, 7.248, 14.585], [0.164, 5.046, 11.007], [6.057, 1.672, 9.132], [5.62, 7.2, 11.662], [2.781, 2.781, 11.382], [7.583, 8.795, 5.884], [6.082, 9.27, 6.348], [5.534, 1.552, 10.635], [8.526, 0.007, 14.573], [9.093, 7.73, 9.456], [2.229, 6.995, 5.398], [-0.084, 0.371, 11.142], [9.071, 9.065, 6.54], [2.196, 9.582, 5.114], [1.745, 9.922, 13.532], [1.453, 8.596, 7.438], [3.56, 4.339, 5.496], [7.549, 7.632, 9.993], [3.37, 10.364, 7.324], [9.996, 8.15, 10.69], [4.518, 7.212, 8.221], [3.714, 2.834, 6.183], [7.02, 0.168, 13.965], [0.198, 3.871, 13.853], [3.67, 7.146, 15.177], [9.322, 4.617, 13.471], [2.219, 6.834, 11.936], [0.702, 0.962, 9.912], [4.113, 2.329, 10.618], [3.457, 1.497, 5.253], [-0.118, 9.129, 21.603], [3.386, 1.355, 21.811], [8.64, -0.012, 19.564], [5.084, 5.191, 19.509], [3.617, 0.142, 17.895], [6.885, -0.117, 23.191], [5.097, 2.731, 19.991], [6.881, 9.129, 21.604], [-0.001, 0.498, 17.954], [8.998, 8.836, 14.238], [9.598, 3.062, 17.718], [5.133, 6.29, 23.622], [6.91, 4.052, 19.412], [3.384, -0.119, 23.19], [8.528, 1.284, 17.951], [6.918, 9.33, 19.502], [1.622, 6.696, 18.546], [1.633, 7.72, 22.087], [8.634, 2.473, 22.107], [8.632, 3.847, 23.576], [1.634, 1.033, 23.627], [8.684, 6.8, 18.196], [5.134, 7.72, 22.087], [-0.047, 9.502, 19.464], [1.872, 1.27, 17.84], [5.202, 1.359, 18.462], [5.229, 6.742, 18.248], [3.291, 4.041, 19.468], [3.451, 9.333, 19.508], [6.882, 5.14, 23.201], [3.383, 5.14, 23.201], [4.835, 6.601, 16.186], [8.632, 6.289, 23.622], [5.132, 9.094, 23.554], [2.75, 8.419, 15.585], [1.631, 3.847, 23.576], [5.134, 2.472, 22.108], [1.615, 5.261, 19.946], [8.391, 4.281, 14.814], [1.644, 8.05, 20.029], [-0.117, 5.139, 23.2], [3.598, 2.689, 17.874], [3.381, 3.88, 21.622], [-0.116, -0.117, 23.19], [5.164, -0.013, 19.93], [5.21, 7.958, 19.935], [0.043, 5.475, 17.919], [-0.118, 3.881, 21.62], [5.133, 3.848, 23.575], [6.884, 3.882, 21.621], [-0.032, 8.002, 18.096], [-0.116, 1.358, 21.811], [8.636, 9.092, 23.555], [1.632, 6.289, 23.62], [5.142, 3.242, 15.269], [3.383, 6.603, 21.805], [-0.118, 6.603, 21.803], [8.634, 7.719, 22.087], [8.593, 5.282, 19.563], [8.63, 2.736, 19.991], [1.635, 2.472, 22.107], [8.634, 1.032, 23.629], [6.883, 6.603, 21.804], [6.885, 1.358, 21.812], [1.775, 0.01, 19.557], [6.821, 2.633, 18.017], [-0.224, 3.998, 19.472], [5.136, 1.032, 23.629], [1.634, 9.094, 23.555], [1.533, 2.723, 19.482], [6.879, 5.38, 17.635], [3.378, 9.128, 21.602], [6.919, 7.9, 18.007], [6.722, 0.132, 17.925], [9.455, 6.279, 13.529], [2.915, 2.336, 12.957], [1.384, 2.891, 16.13], [8.636, 7.987, 19.921], [3.258, 3.962, 16.055], [5.804, 9.021, 13.016], [5.236, 1.747, 13.714], [-0.327, 4.304, 16.138], [3.391, 7.774, 18.185], [8.613, 0.599, 16.048], [8.451, 3.994, 12.296], [6.48, 5.094, 15.377], [8.965, 6.705, 16.074], [1.024, 1.723, 14.132], [7.011, 7.106, 14.301], [0.003, 9.299, 12.416], [4.058, 5.975, 12.594], [4.37, 7.656, 13.823]]}, "notes_on_the_results": {"known_limit": "Where our DFT code holds a lanthanide's 4f shell in the core, it uses pslibrary's PAW files with an added f projector. That projector was set by agreement with VASP, so a repeat in VASP isn't wholly independent. "}, "run_times": ["melt and quench of 2 cells with the learned potential PET-MAD, 64 runs (164 atoms): 1,991 to 6,834 s each on 4 vCPUs (AMD EPYC, Intel Xeon).", "r²SCAN relaxation in our DFT code, 128 runs (164 atoms): 151 to 884 s each on 16 vCPUs (AMD EPYC, Intel Xeon).", "HSE06 single point in our DFT code, 4 runs (164 atoms): 485 to 964 s each on 16 vCPUs (AMD EPYC, Intel Xeon)."]}